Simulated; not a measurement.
{"formula": "La4Ir3", "space_group": "C2/m", "property": "orbital make-up of the electronic states", "method": {"name": "r²SCAN, with Löwdin's projections of the states", "program": "our DFT code", "known_error": "In our tests on 61 crystals, our DFT code and VASP agreed within 0.05 eV on a centre and 1 point on a share nine times in ten, but another choice of orbitals often changes a share by 10 to 60% of itself, and typically moves a centre by 0.1 eV, or by 0.3 for an early metal's d and 0.7 for a metal's p."}, "notes": ["Our DFT code projects the states on free atoms' orbitals, made orthogonal by Löwdin's method, and our own script averages over energy, so counts and shares are approximate.", "A shell's centre is the mean energy of the middle 80% of its filled states, over all its element's atoms, and its marks are the means around their 10% and 90% points. Its count includes its share of the bonds, so a formally empty shell has one too.", "Energies are from the Fermi level, and states are counted down to −12 eV, or −17 for La 5d. A shell may have gaps between its marks, so its centre is a mean and needn't be a level. Weight in a distant band can pull a mark far out, and the centre too.", "Densities of states are of both spins, and are converged to about 5%, except beside narrow peaks and in dips. Those at the Fermi level are averaged over about 0.1 eV, so beside a steep edge they take in its tail.", "The rest of the states lies in shells that aren't named, such as most elements' outer s, or in no orbital, as between the atoms. Most metals' empty p shells aren't projected on, so their neighbours' counts and shares take in part of that weight.", "The d shell of La is wide enough to take in part of the neighbours' states, so its weight in the filled states and at the Fermi level can be too high.", "The f shell of La is empty in the free atom, so its count is mixed in from other states, and its weight in the filled states and at the Fermi level depends much on the projection.", "These states are calculated without spin–orbit coupling, which would split Ir 5d."], "structure": {"cell": {"a": 14.397, "b": 4.393, "c": 7.401, "beta": 120.89}, "sites": [["La", "4i", 0.1365, 0, 0.8001], ["La", "4i", 0.3768, 0, 0.7069], ["Ir", "2a", 0, 0, 0], ["Ir", "4i", 0.2407, 0, 0.2404]], "relaxed_in": "r²SCAN", "starting_structure": "a calculated one from the Alexandria database"}, "values": {"filled_shells": {"La 5d": {"electrons_per_atom": 2.1, "centre_eV": -2.44, "lower_mark_eV": -3.8, "upper_mark_eV": -0.5}, "La 4f": {"electrons_per_atom": 0.2, "centre_eV": -2.26, "lower_mark_eV": -3.3, "upper_mark_eV": -0.7}, "Ir 5d": {"electrons_per_atom": 8.0, "centre_eV": -2.57, "lower_mark_eV": -3.5, "upper_mark_eV": -1.6}}, "states_at_the_fermi_level_per_eV_per_atom": 0.62, "mean_states_per_eV_per_atom_in_ranges_from_the_fermi_level": {"−1.5 to 0 eV": 0.47, "−0.3 to 0 eV": 0.48, "0 to 0.3 eV": 0.77, "0 to 1.5 eV": 0.99}, "shares_at_the_fermi_level_percent": {"La 5d": 58, "Ir 5d": 11, "La 4f": 5, "the rest": 25}, "states_at_the_fermi_level_per_eV_per_atom_of_its_element": {"La 5d": 0.64, "La 4f": 0.059, "Ir 5d": 0.16}}, "ground_state": {"method": "r²SCAN", "program": "our DFT code", "energy_above_hull_meV_per_atom": 19, "magnetic_order": "none"}, "notes_on_the_results": {"notes": ["Within 1.5 eV of the Fermi level the density of states, per eV and atom and averaged over about 0.1 eV, is highest (1.43) at +1.20 eV. Within 1.5 eV of the Fermi level it is lowest (0.36) at −0.60 eV.", "The remaining notes are on the crystal's structure and ground state.", "The crystal lies 19 meV per atom above another structure of this formula, one built by analogy with a form of La₄Rh₃, in space group I-43d."]}, "run_times": {"this_property": ["Our DFT code, r²SCAN single point with density of states (7 atoms, 486 k-points, 2,816-point k-mesh for the density of states): 79 s on 16 vCPUs (Intel Xeon)."]}}